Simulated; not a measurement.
{"formula": "CaHf2Zn9", "space_group": "R-3m", "property": "relaxed structure and formation energy", "method": {"name": "r²SCAN", "program": "dft", "known_error": "On alloys and other crystals with few anions or none in our tests, it missed measured formation enthalpies by 0.05 eV per atom and volumes by 1.5% on average. Its competing phases and elements may have used any of our builds. Put on one zero, their energies agreed within 0.13 meV per atom in nine of ten, but about one magnetic run in fifty ended in another state."}, "notes": ["A learned potential took the relaxation's first steps, and DFT finished it. No distortion of lower symmetry was looked for, except any that an order of spins or orbitals brings, so the crystal may be unstable against one.", "The values with spin–orbit coupling rest on a further run, with no atom moved and the spins started along c. All the others leave it out.", "The hull is built from a list of measured and predicted phases of these elements, in the same method. Most of those were relaxed by a learned potential and then loosely by DFT, which in a few left the potential's cell as it was.", "In our tests the cohesive energies of 22 transition metals missed by 0.4 eV per atom on average, and a compound carries its elements' errors in proportion.", "The states at the Fermi level are averaged over about 0.1 eV.", "A label such as Zn1 counts that element's sites, in the structure's order.", "The formation energy is relative to fcc Ca, hcp Hf and hcp Zn.", "Our list of phases has no other structure of this formula, so none was compared.", "r²SCAN can give a metal moments that are too large, or that the real one lacks, and can choose the wrong order."], "structure": {"cell": {"a": 5.225, "c": 25.005}, "sites": [["Ca", "3a", 0, 0, 0], ["Hf", "6c", 0, 0, 0.1457], ["Zn", "3b", 0, 0, 0.5], ["Zn", "6c", 0, 0, 0.3352], ["Zn", "18h", 0.1631, 0.8369, 0.2479]], "relaxed_in": "r²SCAN", "before_relaxation": {"source": "a calculated one from the Alexandria database", "space_group": "R-3m", "cell": {"a": 5.301, "c": 25.201}, "sites": [["Ca", "3a", 0, 0, 0], ["Hf", "6c", 0, 0, 0.1462], ["Zn", "3b", 0, 0, 0.5], ["Zn", "6c", 0, 0, 0.3356], ["Zn", "18h", 0.1625, 0.8375, 0.2471]]}}, "values": {"formation_energy_eV_per_atom": -0.268, "energy_above_hull_meV_per_atom": 7, "cohesive_energy_eV_per_atom": 2.61, "band_gap_eV": 0.0, "states_at_fermi_level_per_eV_per_atom": 0.43, "unenhanced_sommerfeld_coefficient_mJ_per_K2_per_mol_of_atoms": 1.02, "density_g_per_cm3": 8.3, "volume_Å3_per_atom": 16.42, "magnetic_order": "ferromagnetic", "kind_of_order_is_decided_in_this_method": true, "net_moment_μB_per_formula_unit": 1.47, "formation_energy_with_spin_orbit_eV_per_atom": -0.268, "band_gap_with_spin_orbit_eV": 0.0, "states_at_fermi_level_with_spin_orbit_per_eV_per_atom": 0.44, "dimensions_of_bonding": 3, "is_polar": false, "nearest_neighbours_Å": {"Zn–Zn": 2.55, "Hf–Zn": 2.95, "Ca–Zn": 3.02}, "neighbours": {"Ca": "18 Zn (6 at 3.02 and 12 at 3.37 Å) and 2 Hf at 3.64 Å", "Hf": "12 Zn (3 at 2.95, 6 at 3.02 and 3 at 3.06 Å), 3 Hf at 3.19 Å and 1 Ca at 3.64 Å", "Zn1": "6 Zn at 2.55 Å and 6 Hf at 3.06 Å [icosahedron]", "Zn2": "9 Zn (3 at 2.60, 3 at 2.63 and 3 at 3.02 Å) and 3 Ca at 3.02 Å", "Zn3": "7 Zn at 2.55 to 2.67 Å, 3 Hf (1 at 2.95 and 2 at 3.02 Å) and 2 Ca at 3.37 Å [icosahedron]"}, "lowest_mixture_of_other_formulas": [{"formula": "CaZn5", "space_group": "P6/mmm", "share_of_atoms": 0.5, "formation_energy_eV_per_atom": -0.263, "structure_is_from": "the Materials Project"}, {"formula": "HfZn2", "space_group": "Fd-3m", "share_of_atoms": 0.5, "formation_energy_eV_per_atom": -0.288, "structure_is_from": "the Materials Project"}], "energy_above_that_mixture_meV_per_atom": 7}, "run_times": {"relaxation_and_ground_state": ["The learned potential PET-MAD, first guess at the structure, which DFT may not use (12 atoms): 14 s on 4 vCPUs (AMD EPYC).", "r²SCAN single point, 5 runs (12 atoms): from 12 s (196 k-points, light settings) to 27 s (256 k-points, spin-polarised, light settings) on 4 vCPUs (AMD EPYC), summing to 99 s.", "r²SCAN single point, 12 runs (spin-polarised): from 12 s (24 atoms, 98 k-points, light settings) to 3.2 min (48 atoms, 256 k-points) on 16 vCPUs (AMD EPYC), summing to 9.1 min.", "r²SCAN relaxation, 4 runs (spin-polarised): from 20 s (12 atoms, 196 k-points, 5 steps) to 91 s (48 atoms, 54 k-points, 4 steps) on 16 vCPUs (AMD EPYC), summing to 3.1 min.", "r²SCAN single point (12 atoms, 196 k-points, spin-polarised, light settings): 1.8 min on 4 vCPUs (AMD EPYC).", "r²SCAN single point with band energies (12 atoms, 1,024 k-points, bands at 150 k-points, spin-polarised): 39 s on 16 vCPUs (AMD EPYC).", "r²SCAN single point with density of states (12 atoms, 108 k-points, 864-point k-mesh for the density of states, spin-polarised): 18 s on 16 vCPUs (AMD EPYC).", "r²SCAN+SOC single point with density of states (12 atoms, 108 k-points, 864-point k-mesh for the density of states): 56 s on 16 vCPUs (AMD EPYC).", "Together these used 4.0 vCPU-hours."]}}